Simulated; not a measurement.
{"formula": "La10RuAl3", "space_group": "P6_3/mmc", "property": "relaxed structure and formation energy", "method": {"name": "r²SCAN", "program": "dft", "known_error": "On alloys and other crystals with few anions or none in our tests, it missed measured formation enthalpies by 0.05 eV per atom and volumes by 1.5% on average. Its competing phases and elements may have used any of our builds. Put on one zero, their energies agreed within 0.13 meV per atom in nine of ten, but about one magnetic run in fifty ended in another state."}, "notes": ["A learned potential took the relaxation's first steps, and DFT finished it. No distortion of lower symmetry was looked for, except any that an order of spins or orbitals brings, so the crystal may be unstable against one.", "The hull is built from a list of measured and predicted phases of these elements, in the same method. Most of those were relaxed by a learned potential and then loosely by DFT, which in a few left the potential's cell as it was.", "In our tests the cohesive energies of 22 transition metals missed by 0.4 eV per atom on average, and a compound carries its elements' errors in proportion.", "The states at the Fermi level are averaged over about 0.1 eV.", "A label such as La1 counts that element's sites, in the structure's order.", "The formation energy is relative to double hcp La, hcp Ru and fcc Al.", "Our list of phases has no other structure of this formula, so none was compared.", "r²SCAN can give a metal moments that are too large, or that the real one lacks, and can choose the wrong order."], "structure": {"cell": {"a": 10.088, "c": 10.058}, "sites": [["La", "2a", 0, 0, 0], ["La", "6h", 0.5414, 0.0828, 0.25], ["La", "12k", 0.2056, 0.4112, 0.067], ["Ru", "2c", "1/3", "2/3", 0.25], ["Al", "6h", 0.884, 0.768, 0.25]], "relaxed_in": "r²SCAN", "before_relaxation": {"source": "a guess, made by putting other elements into another crystal's structure, and relaxing or resizing it with learned potentials", "space_group": "P6_3/mmc", "cell": {"a": 9.995, "c": 10.124}, "sites": [["La", "2a", 0, 0, 0], ["La", "6h", 0.5412, 0.0824, 0.25], ["La", "12k", 0.2051, 0.4102, 0.0674], ["Ru", "2c", "1/3", "2/3", 0.25], ["Al", "6h", 0.8882, 0.7764, 0.25]]}}, "values": {"formation_energy_eV_per_atom": -0.236, "energy_above_hull_meV_per_atom": 62, "cohesive_energy_eV_per_atom": 4.26, "band_gap_eV": 0.0, "states_at_fermi_level_per_eV_per_atom": 0.94, "unenhanced_sommerfeld_coefficient_mJ_per_K2_per_mol_of_atoms": 2.23, "density_g_per_cm3": 5.89, "volume_Å3_per_atom": 31.66, "magnetic_order": "ferromagnetic", "kind_of_order_is_decided_in_this_method": true, "net_moment_μB_per_formula_unit": 1.73, "dimensions_of_bonding": 3, "is_polar": false, "nearest_neighbours_Å": {"La–Ru": 2.89, "La–Al": 3.23}, "neighbours": {"La1": "6 Al at 3.23 Å and 6 La at 3.66 Å [icosahedron]", "La2": "2 Al at 3.30 Å (170° apart), 1 Ru at 3.64 Å and 10 La (4 at 3.67, 2 at 3.79 and 4 at 3.88 Å)", "La3": "1 Ru at 2.89 Å, 3 Al (1 at 3.55 and 2 at 3.62 Å) and 10 La at 3.66 to 3.88 Å", "Ru": "9 La (6 at 2.89 and 3 at 3.64 Å)", "Al": "10 La at 3.23 to 3.62 Å and 2 Al at 3.51 Å [icosahedron]"}, "lowest_mixture_of_other_formulas": [{"formula": "La3Al", "space_group": "P6_3/mmc", "share_of_atoms": 0.429, "formation_energy_eV_per_atom": -0.259, "structure_is_from": "the Materials Project"}, {"formula": "La4Ru", "space_group": "I4_1/amd", "share_of_atoms": 0.357, "formation_energy_eV_per_atom": -0.244, "structure_is_from": "Alexandria"}, {"formula": "LaAl", "space_group": "Cmcm", "share_of_atoms": 0.214, "formation_energy_eV_per_atom": -0.466, "structure_is_from": "the Materials Project"}], "energy_above_that_mixture_meV_per_atom": 62}, "notes_on_the_results": {"notes": ["The relaxed crystal is itself among the listed phases, one built by analogy with a form of Y₁₀RuAl₃."]}, "run_times": {"relaxation_and_ground_state": ["The learned potential PET-MAD, first guess at the structure, which DFT may not use (28 atoms): 17 s on 4 vCPUs (AMD EPYC).", "r²SCAN single point, 11 runs: from 12 s (28 atoms, 5×5×5 k-mesh) to 12 min (56 atoms, 32 k-points, spin-polarised, light settings) on 16 vCPUs, summing to 34 min.", "r²SCAN relaxation (28 atoms, 4×4×4 k-mesh, spin-polarised, 6 steps): 2.8 min on 16 vCPUs (Intel Xeon).", "r²SCAN single point with band energies (28 atoms, 5×5×5 k-mesh, bands at 56 k-points, spin-polarised): 2.5 min on 16 vCPUs (Intel Xeon).", "Together these used 10 vCPU-hours."]}}